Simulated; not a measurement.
{"series": "Core levels after adsorption of EtSH on bare HfO₂", "what_changes": "its form and face", "about": "These values are gathered from the members' own records, and the series may have further members that aren't given here. A pair of members is compared in the methods that have both. The methods disagree on it if two put it in opposite orders, each by more than any stated margin, and it's otherwise too close to tell if one is within that margin. Signs are counted likewise. A percentage is null where the mean size is within the margin. Agreement between methods doesn't show that they're right.", "quantities": [{"quantity": "S 2p3/2 binding energy from the clean face's vacuum level, in eV", "methods_and_checks": ["Plane-wave PAW DFT in VASP 6.6.1, as the difference of total energies with and without a core hole, corrected on a surface for the hole's periodic images. Each functional takes the same structure, which r²SCAN+rVV10 in our DFT code relaxed, mostly from a learned potential's proposal. Each element's binding energies are tied to one measured line, so the functionals' agreement on their size shows little, and it's their changes between members that test them. The runs have a frozen core, and on our test molecules r²SCAN's 2p shifts of Al, Si, P and S were on average 6 to 7% larger than all-electron PySCF's, by up to 0.6 eV, and some metals' were off by as large a share or more. A small shift whose initial- and final-state parts nearly cancel can be off by a larger one. A member with unlike atoms of an element gives the sort that its note names. Unless the quantity names an element, that atom can be of another element from one member to the next, as the one that binds comes first. Outside metals each face has its own zero, its vacuum level, so a change of binding energy between faces includes that of their potentials, and spectra wouldn't show it as it stands. Members can differ in their site and coverage, and their own records have the known errors."], "members": [{"member": "bare monoclinic HfO₂(-111)", "note": "2p3/2 of S in EtSH, bonded to H and C, and to Hf of the surface; its sort is unchecked against measurements", "r²SCAN": 168.39, "HSE06": 168.45, "PBEsol": 168.39}, {"member": "bare monoclinic HfO₂(001)", "note": "2p3/2 of S in EtSH, bonded to H and C, and to Hf of the surface; its sort is unchecked against measurements", "r²SCAN": 169.12, "HSE06": 169.2, "PBEsol": 169.09}], "agreement": {"margin": 0.1, "all methods": {"on_each_member's_sign": {"agree": 2, "disagree": 0}, "on_each_pair's_order": {"agree": 1, "disagree": 0}}, "HSE06 against r²SCAN": {"on_each_member's_sign": {"agree": 2, "disagree": 0}, "on_each_pair's_order": {"agree": 1, "disagree": 0}, "mean_difference": 0.07, "mean_absolute_difference_as_percent_of_the_mean_size": 0.0, "mean_absolute_difference_in_changes_between_members_as_percent_of_their_mean_size": 2.7}, "PBEsol against r²SCAN": {"on_each_member's_sign": {"agree": 2, "disagree": 0}, "on_each_pair's_order": {"agree": 1, "disagree": 0}, "mean_difference": -0.015, "mean_absolute_difference_as_percent_of_the_mean_size": 0.0, "mean_absolute_difference_in_changes_between_members_as_percent_of_their_mean_size": 4.1}}}, {"quantity": "shift from free EtSH's S bonded to H and C, in eV", "methods_and_checks": ["Plane-wave PAW DFT in VASP 6.6.1, as the difference of total energies with and without a core hole, corrected on a surface for the hole's periodic images. Each functional takes the same structure, which r²SCAN+rVV10 in our DFT code relaxed, mostly from a learned potential's proposal. Each element's binding energies are tied to one measured line, so the functionals' agreement on their size shows little, and it's their changes between members that test them. The runs have a frozen core, and on our test molecules r²SCAN's 2p shifts of Al, Si, P and S were on average 6 to 7% larger than all-electron PySCF's, by up to 0.6 eV, and some metals' were off by as large a share or more. A small shift whose initial- and final-state parts nearly cancel can be off by a larger one. A member with unlike atoms of an element gives the sort that its note names. Unless the quantity names an element, that atom can be of another element from one member to the next, as the one that binds comes first. Outside metals each face has its own zero, its vacuum level, so a change of binding energy between faces includes that of their potentials, and spectra wouldn't show it as it stands. Members can differ in their site and coverage, and their own records have the known errors."], "members": [{"member": "bare monoclinic HfO₂(-111)", "note": "2p3/2 of S in EtSH, bonded to H and C, and to Hf of the surface; counted from free EtSH's S bonded to H and C; its sort is unchecked against measurements", "r²SCAN": -0.78, "HSE06": -0.74, "PBEsol": -0.82}, {"member": "bare monoclinic HfO₂(001)", "note": "2p3/2 of S in EtSH, bonded to H and C, and to Hf of the surface; counted from free EtSH's S bonded to H and C; its sort is unchecked against measurements", "r²SCAN": -0.06, "HSE06": 0.0, "PBEsol": -0.13}], "agreement": {"margin": 0.1, "all methods": {"on_each_member's_sign": {"agree": 1, "disagree": 0, "too_close_to_tell": 1}, "on_each_pair's_order": {"agree": 1, "disagree": 0}}, "HSE06 against r²SCAN": {"on_each_member's_sign": {"agree": 1, "disagree": 0, "too_close_to_tell": 1}, "on_each_pair's_order": {"agree": 1, "disagree": 0}, "mean_difference": 0.05, "mean_absolute_difference_as_percent_of_the_mean_size": 11.9, "mean_absolute_difference_in_changes_between_members_as_percent_of_their_mean_size": 2.8}, "PBEsol against r²SCAN": {"on_each_member's_sign": {"agree": 1, "disagree": 0, "too_close_to_tell": 1}, "on_each_pair's_order": {"agree": 1, "disagree": 0}, "mean_difference": -0.055, "mean_absolute_difference_as_percent_of_the_mean_size": 13.1, "mean_absolute_difference_in_changes_between_members_as_percent_of_their_mean_size": 4.2}}}, {"quantity": "C 1s binding energy from the clean face's vacuum level, in eV", "methods_and_checks": ["Plane-wave PAW DFT in VASP 6.6.1, as the difference of total energies with and without a core hole, corrected on a surface for the hole's periodic images. Each functional takes the same structure, which r²SCAN+rVV10 in our DFT code relaxed, mostly from a learned potential's proposal. Each element's binding energies are tied to one measured line, so the functionals' agreement on their size shows little, and it's their changes between members that test them. The runs have a frozen core, and on our test molecules r²SCAN's 2p shifts of Al, Si, P and S were on average 6 to 7% larger than all-electron PySCF's, by up to 0.6 eV, and some metals' were off by as large a share or more. A small shift whose initial- and final-state parts nearly cancel can be off by a larger one. A member with unlike atoms of an element gives the sort that its note names. Unless the quantity names an element, that atom can be of another element from one member to the next, as the one that binds comes first. Outside metals each face has its own zero, its vacuum level, so a change of binding energy between faces includes that of their potentials, and spectra wouldn't show it as it stands. Members can differ in their site and coverage, and their own records have the known errors."], "members": [{"member": "bare monoclinic HfO₂(-111)", "note": "1s of C in EtSH, bonded to 2 H, C and S; its sort is unchecked against measurements", "r²SCAN": 290.94, "HSE06": 290.99, "PBEsol": 290.9}, {"member": "bare monoclinic HfO₂(001)", "note": "1s of C in EtSH, bonded to 2 H, C and S; its sort is unchecked against measurements", "r²SCAN": 291.0, "HSE06": 291.07, "PBEsol": 290.97}], "agreement": {"margin": 0.1, "all methods": {"on_each_member's_sign": {"agree": 2, "disagree": 0}, "on_each_pair's_order": {"agree": 0, "disagree": 0, "too_close_to_tell": 1}}, "HSE06 against r²SCAN": {"on_each_member's_sign": {"agree": 2, "disagree": 0}, "on_each_pair's_order": {"agree": 0, "disagree": 0, "too_close_to_tell": 1}, "mean_difference": 0.06, "mean_absolute_difference_as_percent_of_the_mean_size": 0.0, "mean_absolute_difference_in_changes_between_members_as_percent_of_their_mean_size": null}, "PBEsol against r²SCAN": {"on_each_member's_sign": {"agree": 2, "disagree": 0}, "on_each_pair's_order": {"agree": 0, "disagree": 0, "too_close_to_tell": 1}, "mean_difference": -0.035, "mean_absolute_difference_as_percent_of_the_mean_size": 0.0, "mean_absolute_difference_in_changes_between_members_as_percent_of_their_mean_size": null}}}, {"quantity": "shift from free EtSH's C bonded to 2 H, C and S, in eV", "methods_and_checks": ["Plane-wave PAW DFT in VASP 6.6.1, as the difference of total energies with and without a core hole, corrected on a surface for the hole's periodic images. Each functional takes the same structure, which r²SCAN+rVV10 in our DFT code relaxed, mostly from a learned potential's proposal. Each element's binding energies are tied to one measured line, so the functionals' agreement on their size shows little, and it's their changes between members that test them. The runs have a frozen core, and on our test molecules r²SCAN's 2p shifts of Al, Si, P and S were on average 6 to 7% larger than all-electron PySCF's, by up to 0.6 eV, and some metals' were off by as large a share or more. A small shift whose initial- and final-state parts nearly cancel can be off by a larger one. A member with unlike atoms of an element gives the sort that its note names. Unless the quantity names an element, that atom can be of another element from one member to the next, as the one that binds comes first. Outside metals each face has its own zero, its vacuum level, so a change of binding energy between faces includes that of their potentials, and spectra wouldn't show it as it stands. Members can differ in their site and coverage, and their own records have the known errors."], "members": [{"member": "bare monoclinic HfO₂(-111)", "note": "1s of C in EtSH, bonded to 2 H, C and S; counted from free EtSH's C bonded to 2 H, C and S; its sort is unchecked against measurements", "r²SCAN": -0.6, "HSE06": -0.56, "PBEsol": -0.69}, {"member": "bare monoclinic HfO₂(001)", "note": "1s of C in EtSH, bonded to 2 H, C and S; counted from free EtSH's C bonded to 2 H, C and S; its sort is unchecked against measurements", "r²SCAN": -0.54, "HSE06": -0.48, "PBEsol": -0.61}], "agreement": {"margin": 0.1, "all methods": {"on_each_member's_sign": {"agree": 2, "disagree": 0}, "on_each_pair's_order": {"agree": 0, "disagree": 0, "too_close_to_tell": 1}}, "HSE06 against r²SCAN": {"on_each_member's_sign": {"agree": 2, "disagree": 0}, "on_each_pair's_order": {"agree": 0, "disagree": 0, "too_close_to_tell": 1}, "mean_difference": 0.05, "mean_absolute_difference_as_percent_of_the_mean_size": 8.8, "mean_absolute_difference_in_changes_between_members_as_percent_of_their_mean_size": null}, "PBEsol against r²SCAN": {"on_each_member's_sign": {"agree": 2, "disagree": 0}, "on_each_pair's_order": {"agree": 0, "disagree": 0, "too_close_to_tell": 1}, "mean_difference": -0.08, "mean_absolute_difference_as_percent_of_the_mean_size": 14.0, "mean_absolute_difference_in_changes_between_members_as_percent_of_their_mean_size": null}}}, {"quantity": "shift from free EtSH's C bonded to 3 H and C, in eV", "methods_and_checks": ["Plane-wave PAW DFT in VASP 6.6.1, as the difference of total energies with and without a core hole, corrected on a surface for the hole's periodic images. Each functional takes the same structure, which r²SCAN+rVV10 in our DFT code relaxed, mostly from a learned potential's proposal. Each element's binding energies are tied to one measured line, so the functionals' agreement on their size shows little, and it's their changes between members that test them. The runs have a frozen core, and on our test molecules r²SCAN's 2p shifts of Al, Si, P and S were on average 6 to 7% larger than all-electron PySCF's, by up to 0.6 eV, and some metals' were off by as large a share or more. A small shift whose initial- and final-state parts nearly cancel can be off by a larger one. A member with unlike atoms of an element gives the sort that its note names. Unless the quantity names an element, that atom can be of another element from one member to the next, as the one that binds comes first. Outside metals each face has its own zero, its vacuum level, so a change of binding energy between faces includes that of their potentials, and spectra wouldn't show it as it stands. Members can differ in their site and coverage, and their own records have the known errors."], "members": [{"member": "bare monoclinic HfO₂(-111)", "note": "1s of C in EtSH, bonded to 3 H and C; counted from free EtSH's C bonded to 3 H and C; its sort is unchecked against measurements", "r²SCAN": -0.68, "HSE06": -0.67, "PBEsol": -0.74}, {"member": "bare monoclinic HfO₂(001)", "note": "1s of C in EtSH, bonded to 3 H and C; counted from free EtSH's C bonded to 3 H and C; its sort is unchecked against measurements", "r²SCAN": -0.17, "HSE06": -0.14, "PBEsol": -0.23}], "agreement": {"margin": 0.1, "all methods": {"on_each_member's_sign": {"agree": 2, "disagree": 0}, "on_each_pair's_order": {"agree": 1, "disagree": 0}}, "HSE06 against r²SCAN": {"on_each_member's_sign": {"agree": 2, "disagree": 0}, "on_each_pair's_order": {"agree": 1, "disagree": 0}, "mean_difference": 0.02, "mean_absolute_difference_as_percent_of_the_mean_size": 4.7, "mean_absolute_difference_in_changes_between_members_as_percent_of_their_mean_size": 3.9}, "PBEsol against r²SCAN": {"on_each_member's_sign": {"agree": 2, "disagree": 0}, "on_each_pair's_order": {"agree": 1, "disagree": 0}, "mean_difference": -0.06, "mean_absolute_difference_as_percent_of_the_mean_size": 14.1, "mean_absolute_difference_in_changes_between_members_as_percent_of_their_mean_size": 0.0}}}, {"quantity": "shift from the substrate's own line, of a surface atom that the species has changed, in eV", "methods_and_checks": ["Plane-wave PAW DFT in VASP 6.6.1, as the difference of total energies with and without a core hole, corrected on a surface for the hole's periodic images. Each functional takes the same structure, which r²SCAN+rVV10 in our DFT code relaxed, mostly from a learned potential's proposal. Each element's binding energies are tied to one measured line, so the functionals' agreement on their size shows little, and it's their changes between members that test them. The runs have a frozen core, and on our test molecules r²SCAN's 2p shifts of Al, Si, P and S were on average 6 to 7% larger than all-electron PySCF's, by up to 0.6 eV, and some metals' were off by as large a share or more. A small shift whose initial- and final-state parts nearly cancel can be off by a larger one. A member with unlike atoms of an element gives the sort that its note names. Unless the quantity names an element, that atom can be of another element from one member to the next, as the one that binds comes first. Outside metals each face has its own zero, its vacuum level, so a change of binding energy between faces includes that of their potentials, and spectra wouldn't show it as it stands. Members can differ in their site and coverage, and their own records have the known errors."], "members": [{"member": "bare monoclinic HfO₂(-111)", "note": "4f7/2 of surface Hf bonded to 6 O, and to S of the species; its sort is unchecked against measurements", "r²SCAN": 0.15, "HSE06": 0.18, "PBEsol": 0.14}, {"member": "bare monoclinic HfO₂(001)", "note": "4f7/2 of surface Hf bonded to 5 O, and to S of the species; its sort is unchecked against measurements", "r²SCAN": -0.07, "HSE06": -0.06, "PBEsol": -0.06}], "agreement": {"margin": 0.1, "all methods": {"on_each_member's_sign": {"agree": 1, "disagree": 0, "too_close_to_tell": 1}, "on_each_pair's_order": {"agree": 1, "disagree": 0}}, "HSE06 against r²SCAN": {"on_each_member's_sign": {"agree": 1, "disagree": 0, "too_close_to_tell": 1}, "on_each_pair's_order": {"agree": 1, "disagree": 0}, "mean_difference": 0.02, "mean_absolute_difference_as_percent_of_the_mean_size": 18.2, "mean_absolute_difference_in_changes_between_members_as_percent_of_their_mean_size": 9.1}, "PBEsol against r²SCAN": {"on_each_member's_sign": {"agree": 1, "disagree": 0, "too_close_to_tell": 1}, "on_each_pair's_order": {"agree": 1, "disagree": 0}, "mean_difference": 0.0, "mean_absolute_difference_as_percent_of_the_mean_size": 9.1, "mean_absolute_difference_in_changes_between_members_as_percent_of_their_mean_size": 9.1}}}]}